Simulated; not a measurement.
{"formula": "Cs2BeTiTe4", "space_group": "Fddd", "property": "Bader charges", "method": {"name": "r²SCAN+rVV10, with Bader's analysis of the density", "program": "our DFT code", "known_error": "In our tests on over 100 crystals, our DFT code's and VASP's mean charges of an element differed by 0.01 e in the median, and by about 0.3 e at most, in perchlorates, where our DFT code's match a calculation with all the electrons."}, "notes": ["A Bader charge is not an oxidation state: in a salt it's usually smaller, and in an alloy it also counts how the atoms share the space.", "Our own script averages the atoms' charges, and gives any maximum of the density on a bond between two like atoms of a non-metal or metalloid to those atoms.", "The values leave out spin–orbit coupling.", "The remaining notes are on the crystal's structure and ground state.", "The gap in r²SCAN+rVV10 is typically 20 to 30% too narrow, by our tests."], "structure": {"origin_choice": 2, "cell": {"a": 6.17, "b": 14.896, "c": 26.816}, "sites": [["Cs", "16g", 0.125, 0.125, 0.4464], ["Be", "8a", 0.125, 0.125, 0.125], ["Ti", "8b", 0.125, 0.125, 0.625], ["Te", "32h", 0.1126, 0.2799, 0.3213]], "relaxed_in": "r²SCAN+rVV10", "starting_structure": "a calculated one from the Alexandria database"}, "values": {"mean_charges_e": {"Cs": 0.79, "Be": 1.53, "Ti": 1.47, "Te": -1.15}, "mean_basin_volumes_Å3": {"Cs": 40.9, "Be": 3.3, "Ti": 12.3, "Te": 52.6}}, "ground_state": {"method": "r²SCAN+rVV10", "program": "our DFT code", "energy_above_hull_meV_per_atom": 0, "magnetic_order": "none"}, "run_times": {"this_property": ["Our DFT code, r²SCAN+rVV10 single point with Bader charges (16 atoms, 80 k-points): 36 s on 16 vCPUs (Intel Xeon)."]}}